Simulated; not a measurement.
{"formula": "Cu2Cd0.083Zn0.917GeSe4", "space_group": "I-42m", "property": "random alloy", "of": {"alloy": "Cu2Cd1-xZnxGeSe4", "x": 0.917}, "method": {"name": "r²SCAN on a special quasirandom cell of 96 atoms, at 0 K and without the entropy of mixing; the gap is HSE06's without spin–orbit coupling, self-consistent on one k-point, plus what a dense mesh adds in the end members, and with degenerate band edges averaged", "program": "The DFT code, and icet 4.0 for the arrangement", "known_error": "In our tests on 80 compounds of Cu or Ag, HSE06 missed the measured gap by 0.35 eV on average, and was usually too narrow."}, "notes": ["The gap with spin–orbit coupling is HSE06's, less the 0.05 eV that the coupling takes from the end members' gaps in r²SCAN, in proportion.", "In our tests two codes' mixing energies differed by up to 1.3 meV per atom, which here would be 0.14 eV in the interaction parameter.", "The cell holds a single Cd atom, so it shows an isolated impurity and no clusters.", "The distances are means over each shared site's 4 nearest atoms.", "The formation energy is relative to fcc Cu, hcp Zn, hcp Cd, diamond Ge and trigonal Se.", "Coordinates of k are in the reciprocal axes of the conventional cell."], "values": {"band_gap_eV": 0.81, "band_gap_with_spin_orbit_eV": 0.76, "gap_type": "direct", "valence_top_at": "Γ", "conduction_bottom_at": "Γ", "gaps_to_the_conduction_edge_at_other_points_eV": {"zone-boundary point k = (0.5, 0.5, 0)": 1.05}, "bowing_at_this_x_eV": -0.02, "end_members_gaps_in_this_structure_eV": {"Cu2CdGeSe4": 0.85, "Cu2ZnGeSe4": 0.81}, "mixing_energy_meV_per_atom": 0.6, "interaction_parameter_eV_per_shared_site": 0.058, "formation_energy_eV_per_atom": -0.432, "density_g_per_cm3": 5.55, "volume_Å3_per_atom": 21.88, "volume_above_vegards_law_percent": 0.0, "mean_nearest_neighbour_distances_Å": {"Cd–Se": 2.64, "Zn–Se": 2.48}}, "structure": {"cell": {"a": 5.594, "c": 11.188}, "sites": [["Cu", "4d", 0, 0.5, 0.25], [{"Cd": 0.083, "Zn": 0.917}, "2a", 0, 0, 0], ["Ge", "2b", 0, 0, 0.5], ["Se", "8i", 0.2437, 0.2437, 0.3704]], "relaxed_in": "r²SCAN", "starting_structure": "one between the relaxed Cu2CdGeSe4 and Cu2ZnGeSe4, both begun in the structure of Cu2CdGeSe4, which is a calculated one from the Materials Project"}, "ground_state": {"method": "r²SCAN", "program": "dft", "energy_above_hull_meV_per_atom": 8}, "notes_on_the_results": {"notes": ["Among measured and predicted phases the hull is of Cu5Ge2Se7 (C2), ZnSe (F-43m), GeSe2 (P2_1/c), CdSe (P6_3mc) and Ge, and lies 7 meV per atom below the end members in this structure, from which the mixing energy is taken.", "The structure is the supercell's average, in Cu2CdGeSe4's symmetry, and the atoms lie up to 0.15 Å from its sites. A learned potential took the relaxation's first steps, and DFT finished it."]}, "run_times": {"this_property": ["r²SCAN single point, 5 runs (8 atoms): from 6 s (75 k-points, light settings) to 15 s (200 k-points) on 4 vCPUs (AMD EPYC), summing to 49 s.", "r²SCAN relaxation (8 atoms, 5×5×5 k-mesh, 4 steps): 17 s on 4 vCPUs (AMD EPYC).", "r²SCAN single point with band energies, 3 runs (8 atoms, 147 k-points): from 8 s (bands at 3 k-points) to 15 s (bands at 70 k-points) on 4 vCPUs (AMD EPYC), summing to 31 s.", "The learned potential PET-MAD, first guess at the structure, which DFT may not use (8 atoms): 16 s on 4 vCPUs (Intel Xeon).", "r²SCAN single point, 7 runs (8 atoms): from 16 s (200 k-points, light settings) to 39 s (600 k-points) on 4 vCPUs (Intel Xeon), summing to 2.6 min.", "r²SCAN relaxation (8 atoms, 245 k-points, 4 steps): 36 s on 4 vCPUs (Intel Xeon).", "r²SCAN relaxation (96 atoms, 2×2×2 k-mesh, 4 steps): 6.2 min on 16 vCPUs (Intel Xeon).", "r²SCAN single point with band energies, 5 runs (8 atoms): from 9 s (12 k-points, bands at 2 k-points) to 49 s (245 k-points, bands at 114 k-points) on 4 vCPUs (Intel Xeon), summing to 1.9 min.", "r²SCAN single point with band energies (96 atoms, 1 k-point, bands at 3 k-points): 57 s on 16 vCPUs (Intel Xeon).", "The learned potential PET-MAD, relaxations of the shaken end members, with the choice of their supercell (96 atoms): 41 s on 4 vCPUs (Intel Xeon).", "HSE06 single point with band energies, 4 runs (8 atoms, bands at 2 k-points): from 25 s (12 k-points) to 33 s (75 k-points) on 16 vCPUs (Intel Xeon), summing to 1.9 min.", "icet and the learned potential PET-MAD, search for a special quasirandom structure, and its relaxation to start DFT from (96 atoms): 35 s on 4 vCPUs (Intel Xeon).", "r²SCAN+SOC single point with band energies, 2 runs (8 atoms, 12 k-points, bands at 2 k-points): 27 to 28 s each on 4 vCPUs (Intel Xeon).", "HSE06 single point with unfolded bands (96 atoms, 1 k-point, bands at 2 k-points): 36 min on 32 vCPUs (Intel Xeon).", "Together these used 22 vCPU-hours.", "Its runs, timed or not, include those on its pure end members."]}}